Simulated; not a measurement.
{"material": "amorphous Mg₀.₆Al₀.₄O₁.₂ on 4H-SiC", "family": "amorphous insulators on GaN and silicon carbide", "design": {"channel": "4H-SiC", "host": "Mg", "guest": "Al", "share": 0.4, "nitrogen": 0}, "what": "one periodic stack of amorphous Mg₀.₆Al₀.₄O₁.₂ and 4H-SiC(0001), with two interfaces", "formula": "Al22Mg33C120H24O78Si120", "method": "Quenched from the melt with the learned potential PET-MAD, and partly relaxed in r²SCAN with the channel's inner planes held. The barriers use this stack's line-up, HSE06 edges for the channel, and dielectric-dependent PBE0 edges for the vibrating glass. The channel is two mirrored halves, whose backs are capped with hydrogen and face each other across a gap.", "check_against_measurements": {"summary": "Barriers for holes were compared with 18 photoemission values from three groups, mostly of simple oxides on GaN. A change of insulator within one group's values was 0.63 eV off, against 1.03 eV for predicting no change, but among the metal oxides alone it was hardly better than predicting no change. Barriers for electrons failed the same check (1.6 eV off, no better than no change), and oxynitrides, the interface's own dipole and the other properties are unchecked.", "properties": {"barrier for holes": {"bar": "missed, with an error in a change of 0.63 eV, where 0.5 was allowed and predicting no change gives 1.03", "least_change_taken_as_resolved": "0.65 eV"}}, "failed": {"barrier for electrons": "an error in a change of 1.63 eV, against a bar of 0.50 and 1.60 for predicting no change"}}, "known_limit": "Against 12 measured cases on GaN and SiC, ten of this method's conduction edges were within about 0.8 eV, as often high as low. MgO's was about 3 eV too low, and that of an oxide of Al and Ti 1.5 eV too high. So a change in the barrier for electrons between insulators was no better than predicting none.", "caveats": ["By our own rule, a cell is partly crystallised if its cations' strongest Bragg peak is over half a perfect crystal's. Glassy ones have 0.15 to 0.4 of it, and some lie between.", "The hybrid's gaps of these glasses can miss those of real films by about 2 eV either way. Silica's is 9.9 eV against a measured 8.9 (Afanas'ev and Stesmans, 2000), and MgO's barriers on GaN are 2.3 eV for holes and 0.1 for electrons, against a measured 1.2 and 2.8 (Supardan and colleagues, 2019)."], "why_null": "On GaN, this method put the conduction edge about 3 eV too low for MgO, and 1.5 eV too high for an oxide of Al and Ti, so it gives no barrier for electrons for insulators like those.", "quench_ps": 13.8, "partly_crystallised": false, "strongest_bragg_peak_of_the_cations": 0.416, "barriers_ev": {"electrons": null, "holes": 3.007}, "r2scan_gap_at_one_k_point_ev": 2.191, "largest_force_left_ev_angstrom": 0.056, "structure_from_learned_potential": {"lattice_angstrom": [[9.228, 5.328, 0.0], [-9.228, 5.328, 0.0], [0.0, 0.0, 44.721]], "sites_fractional": [["Si", 0.9998, 0.5013, 0.6138], ["Si", 0.1703, 0.8374, 0.612], ["Si", 0.0016, 0.9997, 0.6121], ["Si", 0.1644, 0.3334, 0.6133], ["Si", 0.3359, 0.6686, 0.6131], ["Si", 0.3318, 0.1682, 0.612], ["Si", 0.4978, 0.5027, 0.6131], ["Si", 0.6668, 0.8328, 0.6133], ["Si", 0.5035, 0.0052, 0.6135], ["Si", 0.6645, 0.3317, 0.6136], ["Si", 0.8334, 0.6648, 0.6134], ["Si", 0.8347, 0.1656, 0.6141], ["C", 0.1686, 0.6686, 0.5993], ["C", 0.3362, 0.0032, 0.5985], ["C", 0.1658, 0.1682, 0.5983], ["C", 0.332, 0.5006, 0.599], ["C", 0.5015, 0.8359, 0.5995], ["C", 0.4993, 0.3358, 0.5993], ["C", 0.667, 0.6664, 0.5994], ["C", 0.8334, 0.9984, 0.599], ["C", 0.669, 0.1684, 0.5992], ["C", 0.832, 0.4989, 0.5996], ["C", 0.9999, 0.8314, 0.5988], ["C", 0.9993, 0.3343, 0.5994], ["Si", 0.1671, 0.6669, 0.5567], ["Si", 0.334, 0.0005, 0.5563], ["Si", 0.1664, 0.1672, 0.5563], ["Si", 0.3329, 0.4999, 0.5566], ["Si", 0.5003, 0.834, 0.5568], ["Si", 0.4999, 0.334, 0.5567], ["Si", 0.6668, 0.6666, 0.5567], ["Si", 0.8331, 0.9996, 0.5567], ["Si", 0.6673, 0.1671, 0.5568], ["Si", 0.833, 0.4996, 0.5569], ["Si", 0.9996, 0.8326, 0.5564], ["Si", 0.9996, 0.3333, 0.5569], ["C", 0.1667, 0.5, 0.5425], ["C", 0.3333, 0.8333, 0.5425], ["C", 0.1667, 1.0, 0.5425], ["C", 0.3333, 0.3333, 0.5425], ["C", 0.5, 0.6667, 0.5425], ["C", 0.5, 0.1667, 0.5425], ["C", 0.6667, 0.5, 0.5425], ["C", 0.8333, 0.8333, 0.5425], ["C", 0.6667, 1.0, 0.5425], ["C", 0.8333, 0.3333, 0.5425], ["C", 0.0, 0.6667, 0.5425], ["C", 0.0, 0.1667, 0.5425], ["Si", 0.1667, 0.5, 0.5002], ["Si", 0.3333, 0.8333, 0.5002], ["Si", 0.1667, 1.0, 0.5002], ["Si", 0.3333, 0.3333, 0.5002], ["Si", 0.5, 0.6667, 0.5002], ["Si", 0.5, 0.1667, 0.5002], ["Si", 0.6667, 0.5, 0.5002], ["Si", 0.8333, 0.8333, 0.5002], ["Si", 0.6667, 1.0, 0.5002], ["Si", 0.8333, 0.3333, 0.5002], ["Si", 0.0, 0.6667, 0.5002], ["Si", 0.0, 0.1667, 0.5002], ["C", 0.1667, 0.6667, 0.4861], ["C", 0.3333, 0.0, 0.4861], ["C", 0.1667, 0.1667, 0.4861], ["C", 0.3333, 0.5, 0.4861], ["C", 0.5, 0.8333, 0.4861], ["C", 0.5, 0.3333, 0.4861], ["C", 0.6667, 0.6667, 0.4861], ["C", 0.8333, 0.0, 0.4861], ["C", 0.6667, 0.1667, 0.4861], ["C", 0.8333, 0.5, 0.4861], ["C", 0.0, 0.8333, 0.4861], ["C", 0.0, 0.3333, 0.4861], ["Si", 0.1667, 0.6667, 0.4439], ["Si", 0.3333, 0.0, 0.4439], ["Si", 0.1667, 0.1667, 0.4439], ["Si", 0.3333, 0.5, 0.4439], ["Si", 0.5, 0.8333, 0.4439], ["Si", 0.5, 0.3333, 0.4439], ["Si", 0.6667, 0.6667, 0.4439], ["Si", 0.8333, 0.0, 0.4439], ["Si", 0.6667, 0.1667, 0.4439], ["Si", 0.8333, 0.5, 0.4439], ["Si", 0.0, 0.8333, 0.4439], ["Si", 0.0, 0.3333, 0.4439], ["C", 1.0, 0.5, 0.4299], ["C", 0.1667, 0.8333, 0.4299], ["C", 0.0, 0.0, 0.4299], ["C", 0.1667, 0.3333, 0.4299], ["C", 0.3333, 0.6667, 0.4299], ["C", 0.3333, 0.1667, 0.4299], ["C", 0.5, 0.5, 0.4299], ["C", 0.6667, 0.8333, 0.4299], ["C", 0.5, 1.0, 0.4299], ["C", 0.6667, 0.3333, 0.4299], ["C", 0.8333, 0.6667, 0.4299], ["C", 0.8333, 0.1667, 0.4299], ["Si", 1.0, 0.5, 0.3876], ["Si", 0.1667, 0.8333, 0.3876], ["Si", 0.0, 0.0, 0.3876], ["Si", 0.1667, 0.3333, 0.3876], ["Si", 0.3333, 0.6667, 0.3876], ["Si", 0.3333, 0.1667, 0.3876], ["Si", 0.5, 0.5, 0.3876], ["Si", 0.6667, 0.8333, 0.3876], ["Si", 0.5, 1.0, 0.3876], ["Si", 0.6667, 0.3333, 0.3876], ["Si", 0.8333, 0.6667, 0.3876], ["Si", 0.8333, 0.1667, 0.3876], ["C", 0.1667, 0.6667, 0.3735], ["C", 0.3333, 0.0, 0.3735], ["C", 0.1667, 0.1667, 0.3735], ["C", 0.3333, 0.5, 0.3735], ["C", 0.5, 0.8333, 0.3735], ["C", 0.5, 0.3333, 0.3735], ["C", 0.6667, 0.6667, 0.3735], ["C", 0.8333, 0.0, 0.3735], ["C", 0.6667, 0.1667, 0.3735], ["C", 0.8333, 0.5, 0.3735], ["C", 0.0, 0.8333, 0.3735], ["C", 0.0, 0.3333, 0.3735], ["H", 0.1667, 0.6667, 0.3495], ["H", 0.3333, 0.0, 0.3495], ["H", 0.1667, 0.1667, 0.3495], ["H", 0.3333, 0.5, 0.3495], ["H", 0.5, 0.8333, 0.3495], ["H", 0.5, 0.3333, 0.3495], ["H", 0.6667, 0.6667, 0.3495], ["H", 0.8333, 0.0, 0.3495], ["H", 0.6667, 0.1667, 0.3495], ["H", 0.8333, 0.5, 0.3495], ["H", 0.0, 0.8333, 0.3495], ["H", 0.0, 0.3333, 0.3495], ["Si", 0.0044, 0.505, 0.001], ["Si", 0.166, 0.837, 0.0018], ["Si", 0.0028, 0.0013, 0.0016], ["Si", 0.1662, 0.3335, 0.9984], ["Si", 0.3317, 0.6708, 0.9984], ["Si", 0.3351, 0.172, 0.0006], ["Si", 0.503, 0.5009, 0.9982], ["Si", 0.6639, 0.8337, 0.9993], ["Si", 0.4995, 0.0005, 0.0007], ["Si", 0.6652, 0.3353, 0.0014], ["Si", 0.8352, 0.6723, 0.0013], ["Si", 0.8343, 0.1697, 0.0006], ["C", 0.1682, 0.6705, 0.0145], ["C", 0.3341, 0.0037, 0.0143], ["C", 0.1678, 0.1695, 0.0141], ["C", 0.3344, 0.5026, 0.0116], ["C", 0.499, 0.8336, 0.0137], ["C", 0.5002, 0.3363, 0.0146], ["C", 0.6662, 0.6685, 0.0135], ["C", 0.8331, 0.001, 0.0135], ["C", 0.6669, 0.1684, 0.0143], ["C", 0.8346, 0.5029, 0.0138], ["C", 0.0002, 0.8354, 0.0156], ["C", 0.0015, 0.3362, 0.0138], ["Si", 0.1673, 0.6672, 0.0566], ["Si", 0.3335, 0.0008, 0.0566], ["Si", 0.167, 0.1675, 0.0564], ["Si", 0.3337, 0.5006, 0.0552], ["Si", 0.4996, 0.8329, 0.0562], ["Si", 0.4997, 0.334, 0.0566], ["Si", 0.6661, 0.6668, 0.0561], ["Si", 0.8329, 0.9999, 0.0563], ["Si", 0.6667, 0.1668, 0.0566], ["Si", 0.8336, 0.5005, 0.0565], ["Si", 0.9999, 0.8336, 0.0572], ["Si", 0.0005, 0.3338, 0.0563], ["C", 0.1667, 0.5, 0.0703], ["C", 0.3333, 0.8333, 0.0703], ["C", 0.1667, 1.0, 0.0703], ["C", 0.3333, 0.3333, 0.0703], ["C", 0.5, 0.6667, 0.0703], ["C", 0.5, 0.1667, 0.0703], ["C", 0.6667, 0.5, 0.0703], ["C", 0.8333, 0.8333, 0.0703], ["C", 0.6667, 1.0, 0.0703], ["C", 0.8333, 0.3333, 0.0703], ["C", 0.0, 0.6667, 0.0703], ["C", 0.0, 0.1667, 0.0703], ["Si", 0.1667, 0.5, 0.1126], ["Si", 0.3333, 0.8333, 0.1126], ["Si", 0.1667, 1.0, 0.1126], ["Si", 0.3333, 0.3333, 0.1126], ["Si", 0.5, 0.6667, 0.1126], ["Si", 0.5, 0.1667, 0.1126], ["Si", 0.6667, 0.5, 0.1126], ["Si", 0.8333, 0.8333, 0.1126], ["Si", 0.6667, 1.0, 0.1126], ["Si", 0.8333, 0.3333, 0.1126], ["Si", 0.0, 0.6667, 0.1126], ["Si", 0.0, 0.1667, 0.1126], ["C", 0.1667, 0.6667, 0.1267], ["C", 0.3333, 0.0, 0.1267], ["C", 0.1667, 0.1667, 0.1267], ["C", 0.3333, 0.5, 0.1267], ["C", 0.5, 0.8333, 0.1267], ["C", 0.5, 0.3333, 0.1267], ["C", 0.6667, 0.6667, 0.1267], ["C", 0.8333, 0.0, 0.1267], ["C", 0.6667, 0.1667, 0.1267], ["C", 0.8333, 0.5, 0.1267], ["C", 0.0, 0.8333, 0.1267], ["C", 0.0, 0.3333, 0.1267], ["Si", 0.1667, 0.6667, 0.1689], ["Si", 0.3333, 0.0, 0.1689], ["Si", 0.1667, 0.1667, 0.1689], ["Si", 0.3333, 0.5, 0.1689], ["Si", 0.5, 0.8333, 0.1689], ["Si", 0.5, 0.3333, 0.1689], ["Si", 0.6667, 0.6667, 0.1689], ["Si", 0.8333, 0.0, 0.1689], ["Si", 0.6667, 0.1667, 0.1689], ["Si", 0.8333, 0.5, 0.1689], ["Si", 0.0, 0.8333, 0.1689], ["Si", 0.0, 0.3333, 0.1689], ["C", 1.0, 0.5, 0.1829], ["C", 0.1667, 0.8333, 0.1829], ["C", 0.0, 0.0, 0.1829], ["C", 0.1667, 0.3333, 0.1829], ["C", 0.3333, 0.6667, 0.1829], ["C", 0.3333, 0.1667, 0.1829], ["C", 0.5, 0.5, 0.1829], ["C", 0.6667, 0.8333, 0.1829], ["C", 0.5, 1.0, 0.1829], ["C", 0.6667, 0.3333, 0.1829], ["C", 0.8333, 0.6667, 0.1829], ["C", 0.8333, 0.1667, 0.1829], ["Si", 1.0, 0.5, 0.2252], ["Si", 0.1667, 0.8333, 0.2252], ["Si", 0.0, 0.0, 0.2252], ["Si", 0.1667, 0.3333, 0.2252], ["Si", 0.3333, 0.6667, 0.2252], ["Si", 0.3333, 0.1667, 0.2252], ["Si", 0.5, 0.5, 0.2252], ["Si", 0.6667, 0.8333, 0.2252], ["Si", 0.5, 1.0, 0.2252], ["Si", 0.6667, 0.3333, 0.2252], ["Si", 0.8333, 0.6667, 0.2252], ["Si", 0.8333, 0.1667, 0.2252], ["C", 0.1667, 0.6667, 0.2393], ["C", 0.3333, 0.0, 0.2393], ["C", 0.1667, 0.1667, 0.2393], ["C", 0.3333, 0.5, 0.2393], ["C", 0.5, 0.8333, 0.2393], ["C", 0.5, 0.3333, 0.2393], ["C", 0.6667, 0.6667, 0.2393], ["C", 0.8333, 0.0, 0.2393], ["C", 0.6667, 0.1667, 0.2393], ["C", 0.8333, 0.5, 0.2393], ["C", 0.0, 0.8333, 0.2393], ["C", 0.0, 0.3333, 0.2393], ["H", 0.1667, 0.6667, 0.2632], ["H", 0.3333, 0.0, 0.2632], ["H", 0.1667, 0.1667, 0.2632], ["H", 0.3333, 0.5, 0.2632], ["H", 0.5, 0.8333, 0.2632], ["H", 0.5, 0.3333, 0.2632], ["H", 0.6667, 0.6667, 0.2632], ["H", 0.8333, 0.0, 0.2632], ["H", 0.6667, 0.1667, 0.2632], ["H", 0.8333, 0.5, 0.2632], ["H", 0.0, 0.8333, 0.2632], ["H", 0.0, 0.3333, 0.2632], ["Mg", 0.3348, 0.0082, 0.9424], ["O", 0.1777, 0.8513, 0.6491], ["O", 0.6624, 0.3385, 0.9645], ["O", 0.6602, 0.8338, 0.9622], ["Mg", 0.143, 0.4936, 0.7916], ["Al", 0.4751, 0.0613, 0.8291], ["Al", 0.7464, 0.0699, 0.8357], ["O", 0.6475, 0.3266, 0.6501], ["O", 0.4126, 0.6702, 0.8417], ["Mg", 0.3436, 0.8425, 0.6763], ["O", 0.0275, 0.8592, 0.6958], ["O", 0.0075, 0.6566, 0.7568], ["O", 0.3208, 0.8453, 0.7468], ["O", 0.6519, 0.661, 0.6987], ["O", 0.8003, 0.5058, 0.8048], ["Mg", 0.0099, 0.3457, 0.9379], ["O", 0.2195, 0.3847, 0.8074], ["Al", 0.5282, 0.0929, 0.8862], ["Mg", 0.6756, 0.0, 0.676], ["Al", 0.9465, 0.9853, 0.8902], ["O", 0.8816, 0.2445, 0.85], ["O", 0.2927, 0.3305, 0.7502], ["O", 0.0031, 0.8417, 0.8132], ["O", 0.4783, 0.4355, 0.8394], ["O", 0.6333, 0.2758, 0.8682], ["O", 0.893, 0.5092, 0.8643], ["O", 0.647, 0.1619, 0.8111], ["O", 0.0053, 0.9916, 0.9646], ["Mg", 0.509, 0.8599, 0.7379], ["Al", 0.7625, 0.4158, 0.8908], ["O", 0.3033, 0.8364, 0.915], ["O", 0.0212, 0.6932, 0.9203], ["O", 0.6612, 0.822, 0.6504], ["O", 0.678, 0.4821, 0.9156], ["Mg", 0.2892, 0.7547, 0.8348], ["O", 0.1622, 0.3343, 0.6503], ["O", 0.0085, 0.2983, 0.7151], ["O", 0.7014, 0.0678, 0.75], ["O", 0.0152, 0.5152, 0.9637], ["Mg", 0.0616, 0.4582, 0.8655], ["Al", 0.0122, 0.989, 0.7193], ["O", 0.7975, 0.3491, 0.7507], ["O", 0.9793, 0.1399, 0.9128], ["O", 0.0443, 0.0142, 0.8558], ["O", 0.0082, 0.516, 0.65], ["Mg", 0.4405, 0.2968, 0.872], ["O", 0.8322, 0.6602, 0.6511], ["O", 0.4977, 0.0006, 0.9642], ["O", 0.4918, 0.174, 0.9185], ["O", 0.5589, 0.9896, 0.8535], ["Mg", 0.0183, 0.6871, 0.6727], ["O", 0.6812, 0.5436, 0.7538], ["Mg", 0.6503, 0.557, 0.8163], ["O", 0.3765, 0.0893, 0.8596], ["Al", 0.1681, 0.679, 0.7368], ["O", 0.1527, 0.3184, 0.9621], ["O", 0.7923, 0.9713, 0.8673], ["O", 0.6318, 0.0348, 0.9099], ["O", 0.5097, 0.0156, 0.6504], ["Mg", 0.5955, 0.7672, 0.8658], ["O", 0.321, 0.4932, 0.6982], ["Mg", 0.4939, 0.8361, 0.9321], ["Mg", 0.8349, 0.8329, 0.6733], ["O", 0.3223, 0.1642, 0.6487], ["Mg", 0.659, 0.6656, 0.9317], ["Al", 0.1696, 0.6596, 0.9368], ["Al", 0.8142, 0.2252, 0.7248], ["Al", 0.828, 0.5145, 0.7646], ["O", 0.7339, 0.7284, 0.8403], ["O", 0.3414, 0.1826, 0.9634], ["O", 0.8376, 0.1511, 0.6501], ["Al", 0.5293, 0.1799, 0.6779], ["Mg", 0.9759, 0.6545, 0.8325], ["O", 0.317, 0.929, 0.8127], ["Mg", 0.7789, 0.3499, 0.833], ["Mg", 0.8392, 0.9986, 0.945], ["O", 0.3658, 0.3342, 0.9116], ["O", 0.2205, 0.1304, 0.8109], ["O", 0.1503, 0.518, 0.9116], ["Mg", 0.3215, 0.0191, 0.7346], ["O", 0.1493, 0.0268, 0.7512], ["O", 0.4416, 0.1936, 0.7623], ["O", 0.4931, 0.5118, 0.6507], ["Mg", 0.3252, 0.4977, 0.9026], ["Al", 0.2, 0.4027, 0.7291], ["O", 0.1453, 0.8133, 0.8582], ["O", 0.6714, 0.1684, 0.6985], ["Mg", 0.7691, 0.9483, 0.7681], ["Al", 0.1853, 0.9709, 0.8328], ["Al", 0.4932, 0.6644, 0.6771], ["O", 0.5201, 0.494, 0.9617], ["O", 0.1573, 0.1403, 0.6965], ["Al", 0.5041, 0.3403, 0.937], ["O", 0.109, 0.5765, 0.8259], ["O", 0.5151, 0.6877, 0.9065], ["Al", 0.6963, 0.705, 0.7372], ["O", 0.1589, 0.6669, 0.698], ["O", 0.8318, 0.0061, 0.8098], ["Mg", 0.6226, 0.1829, 0.7685], ["O", 0.0117, 0.997, 0.6487], ["Mg", 0.8247, 0.1602, 0.8915], ["O", 0.8738, 0.8553, 0.7481], ["O", 0.8329, 0.1689, 0.9636], ["Mg", 0.1656, 0.5104, 0.6726], ["O", 0.8616, 0.9972, 0.7008], ["O", 0.1868, 0.5345, 0.751], ["O", 0.158, 0.8433, 0.9651], ["Mg", 0.1822, 0.1839, 0.9343], ["Al", 0.3422, 0.4837, 0.8361], ["Mg", 0.494, 0.3736, 0.7371], ["O", 0.8551, 0.8442, 0.9172], ["Al", 0.1545, 0.834, 0.8962], ["Mg", 0.6623, 0.1731, 0.9425], ["O", 0.8473, 0.684, 0.9642], ["Al", 0.9964, 0.836, 0.9416], ["Mg", 0.0001, 0.1673, 0.6752], ["O", 0.8335, 0.3345, 0.9157], ["Mg", 0.3273, 0.3239, 0.6758], ["Mg", 0.8427, 0.5126, 0.9443], ["Mg", 0.6503, 0.4956, 0.6724], ["O", 0.3442, 0.669, 0.6503], ["Mg", 0.1194, 0.218, 0.8344], ["Al", 0.1814, 0.0095, 0.6722], ["O", 0.5073, 0.3263, 0.6964], ["O", 0.5031, 0.8203, 0.6958], ["O", 0.3495, 0.0265, 0.6924], ["O", 0.5967, 0.7623, 0.7581], ["Al", 0.2693, 0.1846, 0.7734], ["O", 0.212, 0.3871, 0.8652], ["O", 0.3203, 0.6849, 0.9617], ["Al", 0.882, 0.8952, 0.8315], ["O", 0.1369, 0.9759, 0.9145], ["Mg", 0.0258, 0.8402, 0.7702]]}, "structure_after_r2scan": {"lattice_angstrom": [[9.228, 5.328, 0.0], [-9.228, 5.328, 0.0], [0.0, 0.0, 44.721]], "sites_fractional": [["Si", 0.9989, 0.4995, 0.6135], ["Si", 0.1695, 0.8356, 0.6118], ["Si", 0.0008, 0.998, 0.6118], ["Si", 0.1635, 0.3315, 0.613], ["Si", 0.3348, 0.6666, 0.6129], ["Si", 0.3308, 0.1661, 0.6118], ["Si", 0.4969, 0.5007, 0.6128], ["Si", 0.666, 0.831, 0.613], ["Si", 0.5025, 0.0032, 0.6132], ["Si", 0.6635, 0.3295, 0.6134], ["Si", 0.8325, 0.6629, 0.6131], ["Si", 0.834, 0.1638, 0.6138], ["C", 0.1679, 0.6671, 0.5992], ["C", 0.3354, 0.0015, 0.5984], ["C", 0.1652, 0.1665, 0.5982], ["C", 0.3313, 0.4989, 0.5989], ["C", 0.5006, 0.8342, 0.5994], ["C", 0.4984, 0.334, 0.5991], ["C", 0.6662, 0.6648, 0.5992], ["C", 0.8327, 0.9969, 0.5988], ["C", 0.6683, 0.1667, 0.5991], ["C", 0.8312, 0.4971, 0.5994], ["C", 0.9993, 0.83, 0.5986], ["C", 0.9985, 0.3327, 0.5993], ["Si", 0.167, 0.6667, 0.5568], ["Si", 0.334, 0.0003, 0.5564], ["Si", 0.1662, 0.1669, 0.5563], ["Si", 0.3327, 0.4996, 0.5566], ["Si", 0.5002, 0.8338, 0.5568], ["Si", 0.4997, 0.3337, 0.5567], ["Si", 0.6668, 0.6663, 0.5567], ["Si", 0.833, 0.9993, 0.5567], ["Si", 0.6672, 0.1668, 0.5569], ["Si", 0.8328, 0.4992, 0.5569], ["Si", 0.9995, 0.8323, 0.5565], ["Si", 0.9995, 0.3331, 0.557], ["C", 0.1667, 0.5, 0.5425], ["C", 0.3333, 0.8333, 0.5425], ["C", 0.1667, 1.0, 0.5425], ["C", 0.3333, 0.3333, 0.5425], ["C", 0.5, 0.6667, 0.5425], ["C", 0.5, 0.1667, 0.5425], ["C", 0.6667, 0.5, 0.5425], ["C", 0.8333, 0.8333, 0.5425], ["C", 0.6667, 1.0, 0.5425], ["C", 0.8333, 0.3333, 0.5425], ["C", 0.0, 0.6667, 0.5425], ["C", 0.0, 0.1667, 0.5425], ["Si", 0.1667, 0.5, 0.5002], ["Si", 0.3333, 0.8333, 0.5002], ["Si", 0.1667, 1.0, 0.5002], ["Si", 0.3333, 0.3333, 0.5002], ["Si", 0.5, 0.6667, 0.5002], ["Si", 0.5, 0.1667, 0.5002], ["Si", 0.6667, 0.5, 0.5002], ["Si", 0.8333, 0.8333, 0.5002], ["Si", 0.6667, 1.0, 0.5002], ["Si", 0.8333, 0.3333, 0.5002], ["Si", 0.0, 0.6667, 0.5002], ["Si", 0.0, 0.1667, 0.5002], ["C", 0.1667, 0.6667, 0.4861], ["C", 0.3333, 0.0, 0.4861], ["C", 0.1667, 0.1667, 0.4861], ["C", 0.3333, 0.5, 0.4861], ["C", 0.5, 0.8333, 0.4861], ["C", 0.5, 0.3333, 0.4861], ["C", 0.6667, 0.6667, 0.4861], ["C", 0.8333, 0.0, 0.4861], ["C", 0.6667, 0.1667, 0.4861], ["C", 0.8333, 0.5, 0.4861], ["C", 0.0, 0.8333, 0.4861], ["C", 0.0, 0.3333, 0.4861], ["Si", 0.1667, 0.6667, 0.4439], ["Si", 0.3333, 0.0, 0.4439], ["Si", 0.1667, 0.1667, 0.4439], ["Si", 0.3333, 0.5, 0.4439], ["Si", 0.5, 0.8333, 0.4439], ["Si", 0.5, 0.3333, 0.4439], ["Si", 0.6667, 0.6667, 0.4439], ["Si", 0.8333, 0.0, 0.4439], ["Si", 0.6667, 0.1667, 0.4439], ["Si", 0.8333, 0.5, 0.4439], ["Si", 0.0, 0.8333, 0.4439], ["Si", 0.0, 0.3333, 0.4439], ["C", 1.0, 0.5, 0.4299], ["C", 0.1667, 0.8333, 0.4299], ["C", 0.0, 0.0, 0.4299], ["C", 0.1667, 0.3333, 0.4299], ["C", 0.3333, 0.6667, 0.4299], ["C", 0.3333, 0.1667, 0.4299], ["C", 0.5, 0.5, 0.4299], ["C", 0.6667, 0.8333, 0.4299], ["C", 0.5, 1.0, 0.4299], ["C", 0.6667, 0.3333, 0.4299], ["C", 0.8333, 0.6667, 0.4299], ["C", 0.8333, 0.1667, 0.4299], ["Si", 1.0, 0.5, 0.3876], ["Si", 0.1667, 0.8333, 0.3876], ["Si", 0.0, 0.0, 0.3876], ["Si", 0.1667, 0.3333, 0.3876], ["Si", 0.3333, 0.6667, 0.3876], ["Si", 0.3333, 0.1667, 0.3876], ["Si", 0.5, 0.5, 0.3876], ["Si", 0.6667, 0.8333, 0.3876], ["Si", 0.5, 1.0, 0.3876], ["Si", 0.6667, 0.3333, 0.3876], ["Si", 0.8333, 0.6667, 0.3876], ["Si", 0.8333, 0.1667, 0.3876], ["C", 0.1667, 0.6667, 0.3735], ["C", 0.3333, 0.0, 0.3735], ["C", 0.1667, 0.1667, 0.3735], ["C", 0.3333, 0.5, 0.3735], ["C", 0.5, 0.8333, 0.3735], ["C", 0.5, 0.3333, 0.3735], ["C", 0.6667, 0.6667, 0.3735], ["C", 0.8333, 0.0, 0.3735], ["C", 0.6667, 0.1667, 0.3735], ["C", 0.8333, 0.5, 0.3735], ["C", 0.0, 0.8333, 0.3735], ["C", 0.0, 0.3333, 0.3735], ["H", 0.1667, 0.6667, 0.3495], ["H", 0.3333, 0.0, 0.3495], ["H", 0.1667, 0.1667, 0.3495], ["H", 0.3333, 0.5, 0.3495], ["H", 0.5, 0.8333, 0.3495], ["H", 0.5, 0.3333, 0.3495], ["H", 0.6667, 0.6667, 0.3495], ["H", 0.8333, 0.0, 0.3495], ["H", 0.6667, 0.1667, 0.3495], ["H", 0.8333, 0.5, 0.3495], ["H", 0.0, 0.8333, 0.3495], ["H", 0.0, 0.3333, 0.3495], ["Si", 0.0039, 0.503, 0.0008], ["Si", 0.1652, 0.8348, 0.0016], ["Si", 0.0025, 0.9995, 0.0013], ["Si", 0.1658, 0.3314, 0.9982], ["Si", 0.331, 0.6688, 0.9983], ["Si", 0.3349, 0.1698, 0.0005], ["Si", 0.5027, 0.499, 0.9981], ["Si", 0.6632, 0.8316, 0.9991], ["Si", 0.4988, 0.9984, 0.0005], ["Si", 0.6644, 0.3332, 0.0011], ["Si", 0.8345, 0.6702, 0.0009], ["Si", 0.8338, 0.1678, 0.0003], ["C", 0.1675, 0.6686, 0.0145], ["C", 0.3335, 0.0016, 0.0142], ["C", 0.1675, 0.1676, 0.014], ["C", 0.3341, 0.5009, 0.0114], ["C", 0.4986, 0.8319, 0.0137], ["C", 0.4999, 0.3345, 0.0146], ["C", 0.6659, 0.6669, 0.0134], ["C", 0.833, 0.9993, 0.0133], ["C", 0.6665, 0.1667, 0.0141], ["C", 0.8341, 0.501, 0.0135], ["C", 0.9996, 0.8336, 0.0155], ["C", 0.0011, 0.3345, 0.0137], ["Si", 0.1671, 0.667, 0.0565], ["Si", 0.3334, 0.0004, 0.0564], ["Si", 0.1669, 0.1672, 0.0562], ["Si", 0.3336, 0.5003, 0.0551], ["Si", 0.4995, 0.8325, 0.056], ["Si", 0.4997, 0.3336, 0.0564], ["Si", 0.666, 0.6666, 0.0559], ["Si", 0.8329, 0.9996, 0.056], ["Si", 0.6665, 0.1665, 0.0563], ["Si", 0.8335, 0.5002, 0.0563], ["Si", 0.9998, 0.8333, 0.057], ["Si", 0.0004, 0.3335, 0.0561], ["C", 0.1667, 0.5, 0.0703], ["C", 0.3333, 0.8333, 0.0703], ["C", 0.1667, 1.0, 0.0703], ["C", 0.3333, 0.3333, 0.0703], ["C", 0.5, 0.6667, 0.0703], ["C", 0.5, 0.1667, 0.0703], ["C", 0.6667, 0.5, 0.0703], ["C", 0.8333, 0.8333, 0.0703], ["C", 0.6667, 1.0, 0.0703], ["C", 0.8333, 0.3333, 0.0703], ["C", 0.0, 0.6667, 0.0703], ["C", 0.0, 0.1667, 0.0703], ["Si", 0.1667, 0.5, 0.1126], ["Si", 0.3333, 0.8333, 0.1126], ["Si", 0.1667, 1.0, 0.1126], ["Si", 0.3333, 0.3333, 0.1126], ["Si", 0.5, 0.6667, 0.1126], ["Si", 0.5, 0.1667, 0.1126], ["Si", 0.6667, 0.5, 0.1126], ["Si", 0.8333, 0.8333, 0.1126], ["Si", 0.6667, 1.0, 0.1126], ["Si", 0.8333, 0.3333, 0.1126], ["Si", 0.0, 0.6667, 0.1126], ["Si", 0.0, 0.1667, 0.1126], ["C", 0.1667, 0.6667, 0.1267], ["C", 0.3333, 0.0, 0.1267], ["C", 0.1667, 0.1667, 0.1267], ["C", 0.3333, 0.5, 0.1267], ["C", 0.5, 0.8333, 0.1267], ["C", 0.5, 0.3333, 0.1267], ["C", 0.6667, 0.6667, 0.1267], ["C", 0.8333, 0.0, 0.1267], ["C", 0.6667, 0.1667, 0.1267], ["C", 0.8333, 0.5, 0.1267], ["C", 0.0, 0.8333, 0.1267], ["C", 0.0, 0.3333, 0.1267], ["Si", 0.1667, 0.6667, 0.1689], ["Si", 0.3333, 0.0, 0.1689], ["Si", 0.1667, 0.1667, 0.1689], ["Si", 0.3333, 0.5, 0.1689], ["Si", 0.5, 0.8333, 0.1689], ["Si", 0.5, 0.3333, 0.1689], ["Si", 0.6667, 0.6667, 0.1689], ["Si", 0.8333, 0.0, 0.1689], ["Si", 0.6667, 0.1667, 0.1689], ["Si", 0.8333, 0.5, 0.1689], ["Si", 0.0, 0.8333, 0.1689], ["Si", 0.0, 0.3333, 0.1689], ["C", 1.0, 0.5, 0.1829], ["C", 0.1667, 0.8333, 0.1829], ["C", 0.0, 0.0, 0.1829], ["C", 0.1667, 0.3333, 0.1829], ["C", 0.3333, 0.6667, 0.1829], ["C", 0.3333, 0.1667, 0.1829], ["C", 0.5, 0.5, 0.1829], ["C", 0.6667, 0.8333, 0.1829], ["C", 0.5, 1.0, 0.1829], ["C", 0.6667, 0.3333, 0.1829], ["C", 0.8333, 0.6667, 0.1829], ["C", 0.8333, 0.1667, 0.1829], ["Si", 1.0, 0.5, 0.2252], ["Si", 0.1667, 0.8333, 0.2252], ["Si", 0.0, 0.0, 0.2252], ["Si", 0.1667, 0.3333, 0.2252], ["Si", 0.3333, 0.6667, 0.2252], ["Si", 0.3333, 0.1667, 0.2252], ["Si", 0.5, 0.5, 0.2252], ["Si", 0.6667, 0.8333, 0.2252], ["Si", 0.5, 1.0, 0.2252], ["Si", 0.6667, 0.3333, 0.2252], ["Si", 0.8333, 0.6667, 0.2252], ["Si", 0.8333, 0.1667, 0.2252], ["C", 0.1667, 0.6667, 0.2393], ["C", 0.3333, 0.0, 0.2393], ["C", 0.1667, 0.1667, 0.2393], ["C", 0.3333, 0.5, 0.2393], ["C", 0.5, 0.8333, 0.2393], ["C", 0.5, 0.3333, 0.2393], ["C", 0.6667, 0.6667, 0.2393], ["C", 0.8333, 0.0, 0.2393], ["C", 0.6667, 0.1667, 0.2393], ["C", 0.8333, 0.5, 0.2393], ["C", 0.0, 0.8333, 0.2393], ["C", 0.0, 0.3333, 0.2393], ["H", 0.1667, 0.6667, 0.2632], ["H", 0.3333, 0.0, 0.2632], ["H", 0.1667, 0.1667, 0.2632], ["H", 0.3333, 0.5, 0.2632], ["H", 0.5, 0.8333, 0.2632], ["H", 0.5, 0.3333, 0.2632], ["H", 0.6667, 0.6667, 0.2632], ["H", 0.8333, 0.0, 0.2632], ["H", 0.6667, 0.1667, 0.2632], ["H", 0.8333, 0.5, 0.2632], ["H", 0.0, 0.8333, 0.2632], ["H", 0.0, 0.3333, 0.2632], ["Mg", 0.3333, 0.0035, 0.9421], ["O", 0.1768, 0.8484, 0.6489], ["O", 0.6607, 0.3346, 0.9641], ["O", 0.6598, 0.8307, 0.962], ["Mg", 0.1518, 0.4904, 0.7918], ["Al", 0.4756, 0.0532, 0.829], ["Al", 0.7452, 0.0595, 0.8357], ["O", 0.6455, 0.3229, 0.6498], ["O", 0.4142, 0.6616, 0.8417], ["Mg", 0.3424, 0.8382, 0.6761], ["O", 0.0263, 0.8551, 0.6953], ["O", 0.0041, 0.649, 0.7562], ["O", 0.3179, 0.8382, 0.7463], ["O", 0.6502, 0.6561, 0.6984], ["O", 0.7987, 0.496, 0.8047], ["Mg", 0.0085, 0.3412, 0.9381], ["O", 0.2216, 0.3763, 0.8079], ["Al", 0.5268, 0.0844, 0.8861], ["Mg", 0.6754, 0.9965, 0.6757], ["Al", 0.9431, 0.9799, 0.8899], ["O", 0.8815, 0.2352, 0.8494], ["O", 0.2902, 0.3233, 0.7501], ["O", 0.0042, 0.8339, 0.8126], ["O", 0.4776, 0.4255, 0.8409], ["O", 0.6345, 0.2668, 0.8682], ["O", 0.8931, 0.5008, 0.8638], ["O", 0.6467, 0.1522, 0.8108], ["O", 0.0051, 0.9892, 0.9643], ["Mg", 0.5054, 0.8512, 0.7376], ["Al", 0.7621, 0.4099, 0.8904], ["O", 0.303, 0.8309, 0.9147], ["O", 0.0211, 0.6894, 0.92], ["O", 0.6606, 0.8195, 0.65], ["O", 0.6769, 0.4764, 0.915], ["Mg", 0.2916, 0.748, 0.8355], ["O", 0.1611, 0.3311, 0.65], ["O", 0.0069, 0.2927, 0.7149], ["O", 0.7005, 0.0612, 0.7496], ["O", 0.0143, 0.5119, 0.9635], ["Mg", 0.0635, 0.4535, 0.8659], ["Al", 0.0102, 0.9841, 0.7189], ["O", 0.7955, 0.3418, 0.7505], ["O", 0.9778, 0.1351, 0.9125], ["O", 0.0412, 0.0052, 0.8558], ["O", 0.0078, 0.5135, 0.6497], ["Mg", 0.4395, 0.2864, 0.8734], ["O", 0.8311, 0.6577, 0.6507], ["O", 0.4966, 0.9978, 0.964], ["O", 0.4908, 0.169, 0.918], ["O", 0.5581, 0.9815, 0.8535], ["Mg", 0.018, 0.6838, 0.6724], ["O", 0.6811, 0.5362, 0.753], ["Mg", 0.6498, 0.5455, 0.818], ["O", 0.3765, 0.0807, 0.8596], ["Al", 0.1651, 0.6715, 0.7367], ["O", 0.1518, 0.3148, 0.9619], ["O", 0.789, 0.964, 0.8676], ["O", 0.6313, 0.0289, 0.9101], ["O", 0.5083, 0.0122, 0.6501], ["Mg", 0.5958, 0.758, 0.8661], ["O", 0.319, 0.4877, 0.6979], ["Mg", 0.4931, 0.8299, 0.9324], ["Mg", 0.8335, 0.8289, 0.6728], ["O", 0.3208, 0.1606, 0.6484], ["Mg", 0.6592, 0.661, 0.932], ["Al", 0.1689, 0.6554, 0.9367], ["Al", 0.813, 0.2186, 0.7247], ["Al", 0.8261, 0.5065, 0.7646], ["O", 0.7363, 0.7197, 0.8407], ["O", 0.3421, 0.1791, 0.9633], ["O", 0.8368, 0.1482, 0.6497], ["Al", 0.5289, 0.1757, 0.6777], ["Mg", 0.9768, 0.6464, 0.8321], ["O", 0.3182, 0.9204, 0.8126], ["Mg", 0.7804, 0.3402, 0.8328], ["Mg", 0.8381, 0.9949, 0.9447], ["O", 0.3648, 0.3283, 0.9122], ["O", 0.2189, 0.1208, 0.8108], ["O", 0.15, 0.5134, 0.9116], ["Mg", 0.3188, 0.0121, 0.7344], ["O", 0.1468, 0.0207, 0.7508], ["O", 0.4397, 0.1863, 0.762], ["O", 0.492, 0.5088, 0.6504], ["Mg", 0.3249, 0.491, 0.9033], ["Al", 0.1984, 0.3962, 0.7289], ["O", 0.1443, 0.8063, 0.8581], ["O", 0.671, 0.1643, 0.6982], ["Mg", 0.766, 0.94, 0.7679], ["Al", 0.1866, 0.962, 0.8322], ["Al", 0.4924, 0.6606, 0.6768], ["O", 0.5214, 0.4912, 0.9616], ["O", 0.1554, 0.1357, 0.696], ["Al", 0.5039, 0.3356, 0.9375], ["O", 0.1118, 0.5705, 0.8259], ["O", 0.5145, 0.6809, 0.9068], ["Al", 0.6941, 0.6974, 0.737], ["O", 0.158, 0.6626, 0.6978], ["O", 0.8287, 0.9944, 0.8097], ["Mg", 0.6211, 0.1752, 0.7682], ["O", 0.0106, 0.9941, 0.6483], ["Mg", 0.8227, 0.1542, 0.8911], ["O", 0.8714, 0.8488, 0.7475], ["O", 0.832, 0.1659, 0.9633], ["Mg", 0.1639, 0.5061, 0.6725], ["O", 0.8601, 0.9929, 0.7002], ["O", 0.1854, 0.5278, 0.7508], ["O", 0.1567, 0.8392, 0.9648], ["Mg", 0.1809, 0.1779, 0.9348], ["Al", 0.3422, 0.4744, 0.8369], ["Mg", 0.4924, 0.3663, 0.737], ["O", 0.8562, 0.8399, 0.9171], ["Al", 0.1547, 0.8302, 0.896], ["Mg", 0.6611, 0.1688, 0.9423], ["O", 0.8467, 0.6808, 0.9638], ["Al", 0.9975, 0.8329, 0.9417], ["Mg", 0.999, 0.1628, 0.6746], ["O", 0.8332, 0.3299, 0.9155], ["Mg", 0.3256, 0.3194, 0.6756], ["Mg", 0.8427, 0.5093, 0.9437], ["Mg", 0.6482, 0.4912, 0.6722], ["O", 0.3425, 0.6656, 0.6501], ["Mg", 0.1194, 0.2097, 0.8347], ["Al", 0.1806, 0.0057, 0.672], ["O", 0.5055, 0.3214, 0.6961], ["O", 0.5019, 0.8159, 0.6955], ["O", 0.3485, 0.0223, 0.6922], ["O", 0.594, 0.7546, 0.7577], ["Al", 0.2675, 0.1773, 0.7732], ["O", 0.2108, 0.3795, 0.8657], ["O", 0.3195, 0.6822, 0.9616], ["Al", 0.883, 0.8858, 0.8312], ["O", 0.1402, 0.9727, 0.9149], ["Mg", 0.0228, 0.8327, 0.7695]]}, "definitions": "The barrier for holes is the channel's valence edge less the insulator's, and that for electrons is the insulator's conduction edge less the channel's. By our own rule, the glass's valence edge passes over one filled level for every 20 anions, which in oxides usually puts it 0.2 to 0.7 eV under the highest, and with nitrogen can put it further. Its conduction edge passes over up to as many empty levels that are spread over fewer than ten atoms.", "run_times": ["r²SCAN and HSE06 on the channel's crystal (8 atoms): 8 s on 16 vCPUs (Intel Xeon).", "melt, quench and vibrations of the glass with PET-MAD, 6 runs (132 atoms): 1,480 to 3,333 s each on 4 vCPUs (AMD EPYC, Intel Xeon).", "r²SCAN relaxation of the glass in the DFT code, 6 runs (132 atoms): 103 to 296 s each on 16 vCPUs (AMD EPYC).", "levels of the glass in the DFT code, once with HSE06 and twice with dielectric-dependent PBE0, 6 runs (132 atoms): 271 to 443 s each on 16 vCPUs (AMD EPYC).", "melt and quench of the insulator on the channel with PET-MAD, 10 runs (301 atoms): 919 to 1,281 s each on 16 vCPUs (AMD EPYC, Intel Xeon).", "r²SCAN relaxation of the stack in the DFT code, 10 runs (397 atoms): 138 to 260 s each on 16 vCPUs (AMD EPYC, Intel Xeon)."]}